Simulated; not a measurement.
{"formula": "BaTi2F10", "space_group": "C2/c", "property": "electric field gradients and quadrupole couplings", "method": {"name": "r²SCAN", "program": "dft", "known_error": "In our tests on 74 crystals, 83 quadrupole couplings of various elements lay typically 10% from the measured ones, and within 25% four times in five, though small ones can be far off."}, "notes": ["The gradients are for atoms at rest. Vzz is the tensor's principal value of largest size. A coupling is the size of eQVzz/h, for the isotope's tabulated quadrupole moment Q (Stone, IAEA, INDC(NDS)-0833, 2021). A site's number counts its element's sites in the structure's order.", "The remaining notes are on the crystal's structure and ground state.", "The gap of a halide in r²SCAN is typically 25 to 35% too narrow, by our tests."], "caution": "Some of these results are doubtful; see the notes after them.", "values": {"sites": {"Ba": {"Vzz_1e21_V_per_m2": 4.31, "asymmetry": 0.31, "isotope": "137Ba", "quadrupole_coupling_size_MHz": 24.6, "highest_NQR_line_MHz": 12.5}, "Ti": {"Vzz_1e21_V_per_m2": -3.62, "asymmetry": 0.86, "Vzz_axis": "at 49° to its shortest bond (to F)", "isotope": "49Ti", "quadrupole_coupling_size_MHz": 21.6, "highest_NQR_line_MHz": 4.26}, "F1": {"Vzz_1e21_V_per_m2": 10.1, "asymmetry": 0.05}, "F2": {"Vzz_1e21_V_per_m2": 9.2, "asymmetry": 0.07}, "F3": {"Vzz_1e21_V_per_m2": 6.23, "asymmetry": 0.24}, "F4": {"Vzz_1e21_V_per_m2": 6.69, "asymmetry": 0.69}, "F5": {"Vzz_1e21_V_per_m2": 7.77, "asymmetry": 0.3}, "F6": {"Vzz_1e21_V_per_m2": 8.01, "asymmetry": 0.48}}}, "structure": {"cell": {"a": 6.016, "b": 14.763, "c": 8.387, "beta": 107.08}, "sites": [["Ba", "4e", 0, 0.0763, 0.25], ["Ti", "8f", 0.1936, 0.343, 0.1061], ["F", "4e", 0, 0.294, 0.25], ["F", "4e", 0, 0.8026, 0.25], ["F", "8f", 0.0814, 0.3607, 0.552], ["F", "8f", 0.1621, 0.208, 0.0757], ["F", "8f", 0.1835, 0.059, 0.9854], ["F", "8f", 0.2258, 0.4294, 0.2674]], "relaxed_in": "r²SCAN", "starting_structure": "a guess, made by putting other elements into another crystal's structure, and relaxing or resizing it with learned potentials"}, "ground_state": {"method": "r²SCAN", "program": "dft", "energy_above_hull_meV_per_atom": 32, "magnetic_order": "none"}, "notes_on_the_results": {"notes": ["Where the asymmetry is near 1, Vzz's sign and axis say little."]}, "run_times": {"this_property": ["r²SCAN single point with electric field gradients (26 atoms, 120 k-points): 12 s on 16 vCPUs (AMD EPYC)."]}}